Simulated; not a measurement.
{"formula": "Ca5YTe6", "space_group": "C2/m", "property": "plasma frequency and Fermi velocity", "method": {"name": "r²SCAN+rVV10", "program": "The DFT code and BoltzTraP2 26.3.1", "known_error": "In our tests on 28 metals, its plasma frequencies missed the measured ones by 13% in the median and were mostly too high, most of all in the magnets Fe and FeSn, at 1.7 and 2.6 times the measured."}, "notes": ["BoltzTraP2 interpolated the bands from 438 irreducible k-points. The sums over the Fermi surface are at 300 K, without spin–orbit coupling. The plasma frequency is Drude's, unscreened. All electrons are taken to have one mean free path λ, which isn't calculated. Correlations that make electrons heavier are left out."], "values": {"plasma_frequency_eV": 2.55, "rms_fermi_velocity_1e5_m_per_s": 5.72, "resistivity_times_mean_free_path_1e-16_ohm_m2": 44.1, "lowest_plasma_frequency_eV": 2.44, "highest_plasma_frequency_eV": 2.68, "resistivity_times_mean_free_path_along_best_axis_1e-16_ohm_m2": 39.9, "resistivity_times_mean_free_path_along_worst_axis_1e-16_ohm_m2": 48.0}, "structure": {"cell": {"a": 7.709, "b": 13.349, "c": 7.708, "beta": 109.48}, "sites": [["Ca", "2a", 0, 0, 0], ["Ca", "4g", 0, 0.332, 0], ["Ca", "4h", 0, 0.1664, 0.5], ["Y", "2d", 0, 0.5, 0.5], ["Te", "4i", 0.254, 0, 0.7479], ["Te", "8j", 0.2469, 0.3355, 0.7473]], "relaxed_in": "r²SCAN+rVV10", "starting_structure": "a calculated one from the Alexandria database"}, "ground_state": {"method": "r²SCAN+rVV10", "program": "dft", "energy_above_hull_meV_per_atom": 17, "magnetic_order": "none"}, "notes_on_the_results": {"notes": ["The plasma frequency is 2.68 eV at 15° from [101], 2.51 along b and 2.44 at 15° from [10−1], with a root mean square of 2.55. On their own k-mesh, these sums have 0.24 states per eV and atom at the Fermi level.", "The resistivity times λ is 39.9 × 10⁻¹⁶ Ω m² at 17° from the normal to the bc plane, 45.1 along b and 48.0 at 17° from c, with a harmonic mean of 44.1.", "The remaining notes are on the crystal's structure and ground state.", "The ground state's Fermi level lies about 0.6 eV above a gap of about 1.6 eV, with 1 electron between them for every 12 atoms."]}, "run_times": {"this_property": ["r²SCAN+rVV10 single point with band energies, 5 runs (12 atoms, 5×5×5 k-mesh): from 14 s (bands at 165 k-points) to 32 s (bands at 438 k-points) on 16 vCPUs (AMD EPYC), summing to 2.0 min.", "BoltzTraP2, band interpolation and Boltzmann transport, 3 runs (12 atoms, 3 bands): from 3 s (68 irreducible k-points) to 3 s (438 irreducible k-points) on 4 vCPUs (AMD EPYC), summing to 9 s.", "Together these used 32 vCPU-minutes."]}}